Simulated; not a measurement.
{"material": "amorphous SiO₂/largely crystalline HfO₂ with an oxide layer of 50% Mg and 50% W", "family": "dipole layers between amorphous silica and largely crystalline hafnia", "design": {"dopant": "Mg", "codopant": "W", "share": 50}, "added_cations_1e14_per_cm2": {"Mg": 3.63, "W": 3.63}, "method": "Learned potentials made this structure. NEP89 quenched the two films, and PET-MAD relaxed them, and then, with every mass set to 25 u, melted the middle of the stack at 5000 K, held it at 3200 K for 4.5 ps, cooled it to 1400 K in 9 ps and then to 100 K, and relaxed it. r²SCAN at 500 eV (PAW, Γ point, dipole correction) then relaxed it for up to 12 steps, towards 0.12 eV/Å. Atoms tagged 0 stayed where the potentials put them, and those tagged 2 moved as one body. The undoped stacks' and crystalline oxides' values were calculated beforehand in the DFT code, with the same PAW files. A threshold shift is the vacuum step of a blank, which is the same stack with a layer of HfO₂, less this stack's.", "check_against_measurements": "This method missed its check: for six elements, differences between mean shifts were 0.32 V off, where 0.25 was allowed and predicting no change gives 0.44. That supports a large change's direction, and not its size. The other quantities are unchecked. No measured shift was compared for W.", "limits": "There is no silicon channel, gate metal or fixed charge, and the layer was put at the interface by hand. The potentials have no explicit long-range electrostatics. PET-MAD's energies favour large dipoles more than r²SCAN's do, so it probably exaggerates differences between layers. The slab's free faces can set its gap. The melt's height is fixed by an assumed volume for each oxide, which the added thickness mostly repeats.", "note": "This is one small glass. Its step scatters from glass to glass by 0.6 to 1.2 V, depending on the layer, so only the mean of many is a prediction. A state's shares are as the DFT code divides it among the atoms, and another division would give other shares.", "zero_of_the_shifts": "The blank only adds HfO₂ to HfO₂, which should shift nothing, yet its vacuum step lies 0.26 ± 0.05 V from that of the stack with no layer, for an unknown cause. So the zero of these shifts is unsure by about that much, and those from the blank were mostly more negative than the measured ones. This layer's mean shift is negative from the blank and positive from the stack with no layer, so the calculation doesn't show which way it moves a threshold.", "threshold_shift_of_all_cells_V": {"mean": -0.218, "standard_error": 0.084, "cells": 128, "mean_from_the_stack_with_no_layer": 0.047}, "r2SCAN": {"vacuum_step_hafnia_less_silica_eV": -0.609, "slab_gap_eV": 2.83, "highest_filled_state_shares": {"Si": 0.0, "O": 0.95, "Hf": 0.05, "W": 0.0, "Mg": 0.0}, "lowest_empty_state_shares": {"Si": 0.0, "O": 0.4, "Hf": 0.04, "W": 0.55, "Mg": 0.01}, "threshold_shift_V": -0.783, "largest_force_left_eV_per_angstrom": 0.433, "dopants": {"Mg": {"effective_coordination_number": 4.0, "oxygen_bond_angstrom": 2.006, "share_of_its_oxygens_on_Si": 0.4, "share_of_its_oxygens_on_Hf": 0.47}, "W": {"effective_coordination_number": 4.56, "oxygen_bond_angstrom": 1.834, "share_of_its_oxygens_on_Si": 0.05, "share_of_its_oxygens_on_Hf": 0.68}}, "Si_O_Si_bridges": 44, "oxygens_on_one_Si": 8, "O_O_bonds": 0}, "structure_from_the_learned_potentials": {"cell_angstrom": [10.5, 10.5, 29.0], "elements": "Si O O O O O O O O O Si Si O Si O O O O O Si O O Si Si Si O O Si O O O O O Si Si Si Si O O O Si O Si O O Si O Si O O O O O O O Si Si O O Si O Si Si O O Si O O O O O Si Hf Hf O Hf Hf O O O Hf O Hf O O O O O O O O O O O Hf Hf O O O O O O O O O O O Hf O O O Hf O Hf Hf O Hf O O Hf O Hf Hf O O Hf O O Hf O O Hf Hf O Hf O O O Hf O Hf O O Hf O O O W O Mg W O Mg O W Mg O O O O O W O O Mg O O O", "tags": "010010000000111110100001100110100011110101010110101010110010011000011110111212122212222222211122112221121221121212111212122211122111212111121221111111111111111111111111", "positions_angstrom": [[1.001, 0.464, 6.108], [0.449, 9.096, 9.949], [0.733, 9.462, 5.481], [10.414, 1.648, 5.766], [1.702, 10.152, 11.975], [9.079, 9.995, 8.445], [3.467, 5.588, 7.32], [7.79, 6.24, 5.12], [2.524, 7.428, 5.495], [0.857, 7.606, 7.433], [3.625, 1.691, 6.571], [9.263, 5.832, 5.702], [6.722, 9.645, 13.659], [5.164, 9.406, 13.215], [5.639, 2.596, 12.06], [7.863, 3.989, 11.918], [8.79, 6.43, 11.701], [1.061, 4.887, 7.669], [0.512, 1.14, 10.172], [0.24, 6.236, 8.062], [2.949, 3.075, 7.058], [9.174, 3.035, 7.799], [0.988, 7.881, 5.83], [8.708, 5.056, 10.974], [1.128, 4.894, 10.448], [4.939, 6.402, 5.172], [7.831, 2.153, 5.742], [1.409, 1.2, 11.595], [0.446, 6.182, 9.672], [4.55, 7.909, 7.252], [4.755, 1.523, 10.041], [6.599, 3.22, 7.799], [0.977, 0.293, 7.714], [2.572, 4.368, 7.932], [7.194, 2.534, 11.595], [0.11, 10.414, 9.054], [1.499, 6.349, 12.967], [7.203, 9.087, 10.306], [10.41, 6.859, 5.11], [4.21, 9.013, 14.43], [3.802, 6.824, 6.287], [7.615, 2.342, 10.021], [9.294, 2.764, 6.176], [8.109, 4.842, 9.473], [5.089, 1.95, 5.904], [5.689, 8.45, 10.502], [2.351, 4.19, 9.569], [7.906, 3.385, 8.776], [10.195, 4.142, 10.932], [3.947, 0.714, 7.805], [4.628, 0.262, 12.487], [9.305, 6.053, 7.327], [8.127, 1.54, 12.504], [6.349, 5.993, 7.282], [1.817, 5.207, 11.854], [4.425, 1.586, 11.605], [7.565, 9.588, 8.776], [6.233, 4.165, 5.345], [2.899, 6.518, 13.734], [6.339, 5.727, 5.675], [6.504, 0.295, 8.55], [4.952, 0.347, 8.984], [0.558, 9.045, 11.584], [2.498, 0.951, 5.66], [7.126, 8.416, 7.756], [6.422, 2.822, 6.212], [9.533, 4.225, 5.45], [1.11, 7.656, 12.111], [5.658, 7.111, 9.58], [2.848, 1.994, 11.659], [4.627, 9.454, 9.748], [5.906, 7.376, 7.987], [1.866, 2.816, 19.634], [9.077, 3.105, 19.775], [0.133, 0.289, 15.232], [8.877, 7.138, 23.461], [3.192, 7.47, 15.362], [1.873, 8.393, 21.877], [8.935, 4.581, 18.426], [1.876, 0.418, 22.072], [3.626, 9.805, 22.361], [5.376, 8.393, 21.879], [7.403, 5.854, 18.833], [0.129, 5.989, 23.885], [3.626, 3.182, 23.832], [8.876, 5.666, 22.075], [0.126, 8.428, 23.834], [5.374, 3.142, 21.876], [7.122, 3.181, 23.831], [7.125, 8.431, 23.836], [3.627, 0.742, 23.885], [9.207, 4.165, 14.089], [2.752, 5.959, 16.571], [3.561, 4.064, 20.278], [3.626, 4.554, 22.36], [0.126, 9.803, 22.363], [5.294, 1.296, 19.304], [9.149, 8.62, 14.88], [0.127, 3.18, 23.83], [7.125, 0.741, 23.89], [1.876, 3.143, 21.876], [7.352, 10.046, 20.276], [2.516, 0.995, 18.922], [3.627, 5.991, 23.888], [2.959, 1.788, 15.958], [8.875, 8.393, 21.879], [5.378, 0.417, 22.071], [3.975, 1.068, 17.514], [4.778, 4.482, 15.447], [5.375, 5.668, 22.072], [7.428, 6.482, 16.884], [7.126, 9.804, 22.365], [8.175, 1.012, 15.376], [1.878, 7.138, 23.459], [5.271, 3.376, 19.587], [0.213, 4.446, 20.239], [8.533, 10.307, 13.701], [8.875, 0.417, 22.076], [1.2, 9.642, 17.533], [5.377, 1.889, 23.459], [8.007, 1.995, 18.315], [8.876, 1.889, 23.46], [5.375, 7.139, 23.461], [7.124, 5.992, 23.885], [3.628, 9.454, 20.236], [3.042, 4.027, 16.497], [7.129, 4.256, 20.254], [0.127, 0.741, 23.886], [1.877, 1.89, 23.459], [4.959, 9.672, 17.666], [0.014, 9.626, 20.199], [1.775, 9.178, 19.443], [7.124, 4.554, 22.36], [0.093, 1.924, 19.711], [0.127, 4.554, 22.36], [1.516, 4.045, 18.028], [9.204, 6.884, 19.373], [1.512, 3.748, 15.029], [8.782, 8.8, 19.554], [1.879, 5.668, 22.069], [0.315, 5.718, 18.606], [3.622, 8.432, 23.831], [8.875, 3.143, 21.877], [5.486, 9.751, 19.615], [9.734, 3.018, 16.347], [5.265, 8.257, 12.034], [0.614, 1.86, 12.855], [6.249, 5.538, 15.729], [7.03, 6.014, 14.241], [9.604, 2.996, 12.58], [7.596, 2.212, 16.571], [9.666, 9.471, 12.298], [8.908, 6.798, 13.605], [7.306, 3.894, 15.969], [10.347, 4.414, 15.42], [1.472, 1.693, 14.702], [0.275, 6.043, 13.972], [5.152, 7.061, 16.011], [3.938, 3.04, 18.009], [5.812, 4.82, 18.172], [1.272, 8.206, 15.472], [10.487, 9.274, 16.171], [1.458, 7.301, 18.992], [5.913, 1.682, 16.624], [6.275, 8.241, 17.078], [6.718, 7.941, 18.999], [10.259, 5.804, 16.576], [9.148, 9.167, 17.541]]}, "structure_after_r2SCAN": {"cell_angstrom": [10.5, 10.5, 29.0], "elements": "Si O O O O O O O O O Si Si O Si O O O O O Si O O Si Si Si O O Si O O O O O Si Si Si Si O O O Si O Si O O Si O Si O O O O O O O Si Si O O Si O Si Si O O Si O O O O O Si Hf Hf O Hf Hf O O O Hf O Hf O O O O O O O O O O O Hf Hf O O O O O O O O O O O Hf O O O Hf O Hf Hf O Hf O O Hf O Hf Hf O O Hf O O Hf O O Hf Hf O Hf O O O Hf O Hf O O Hf O O O W O Mg W O Mg O W Mg O O O O O W O O Mg O O O", "tags": "010010000000111110100001100110100011110101010110101010110010011000011110111212122212222222211122112221121221121212111212122211122111212111121221111111111111111111111111", "positions_angstrom": [[1.001, 0.464, 6.108], [0.524, 9.118, 9.888], [0.733, 9.462, 5.481], [10.414, 1.648, 5.766], [1.831, 10.19, 11.894], [9.079, 9.995, 8.445], [3.467, 5.588, 7.32], [7.79, 6.24, 5.12], [2.524, 7.428, 5.495], [0.857, 7.606, 7.433], [3.625, 1.691, 6.571], [9.263, 5.832, 5.702], [6.922, 9.661, 13.721], [5.371, 9.473, 13.234], [5.71, 2.674, 12.028], [7.964, 3.998, 11.918], [8.915, 6.438, 11.597], [1.061, 4.887, 7.669], [0.553, 1.162, 10.171], [0.24, 6.236, 8.062], [2.949, 3.075, 7.058], [9.174, 3.035, 7.799], [0.988, 7.881, 5.83], [8.802, 5.038, 10.936], [1.192, 4.914, 10.449], [4.939, 6.402, 5.172], [7.831, 2.153, 5.742], [1.473, 1.228, 11.586], [0.495, 6.19, 9.665], [4.55, 7.909, 7.252], [4.738, 1.548, 10.034], [6.599, 3.22, 7.799], [0.977, 0.293, 7.714], [2.572, 4.368, 7.932], [7.264, 2.561, 11.578], [0.114, 10.436, 9.05], [1.766, 6.458, 12.874], [7.227, 9.096, 10.302], [10.41, 6.859, 5.11], [4.405, 9.15, 14.453], [3.802, 6.824, 6.287], [7.628, 2.346, 10.004], [9.294, 2.764, 6.176], [8.142, 4.835, 9.464], [5.089, 1.95, 5.904], [5.717, 8.464, 10.518], [2.387, 4.183, 9.56], [7.906, 3.385, 8.776], [10.28, 4.129, 10.914], [3.947, 0.714, 7.805], [4.847, 0.314, 12.468], [9.305, 6.053, 7.327], [8.205, 1.542, 12.424], [6.349, 5.993, 7.282], [1.932, 5.221, 11.83], [4.52, 1.627, 11.615], [7.565, 9.588, 8.776], [6.233, 4.165, 5.345], [3.16, 6.619, 13.649], [6.339, 5.727, 5.675], [6.504, 0.295, 8.55], [4.952, 0.356, 8.993], [0.711, 9.06, 11.51], [2.498, 0.951, 5.66], [7.126, 8.416, 7.756], [6.422, 2.822, 6.212], [9.533, 4.225, 5.45], [1.4, 7.696, 11.92], [5.662, 7.13, 9.584], [2.936, 2.01, 11.779], [4.646, 9.472, 9.782], [5.906, 7.376, 7.987], [2.248, 2.985, 19.628], [9.512, 3.366, 19.643], [0.848, 0.63, 15.497], [9.378, 7.404, 23.339], [3.457, 7.551, 15.311], [2.374, 8.658, 21.755], [9.469, 4.838, 18.299], [2.378, 0.683, 21.95], [4.127, 10.07, 22.239], [5.877, 8.658, 21.757], [8.006, 6.19, 18.653], [0.63, 6.254, 23.763], [4.127, 3.447, 23.71], [9.377, 5.931, 21.953], [0.627, 8.694, 23.712], [5.876, 3.407, 21.754], [7.623, 3.446, 23.709], [7.627, 8.696, 23.714], [4.128, 1.007, 23.763], [9.469, 4.427, 13.991], [2.9, 6.092, 16.573], [4.055, 4.257, 20.098], [4.128, 4.819, 22.239], [0.627, 10.068, 22.241], [5.799, 1.572, 19.18], [9.593, 9.075, 14.979], [0.628, 3.445, 23.708], [7.626, 1.006, 23.768], [2.378, 3.408, 21.754], [7.857, 10.337, 20.169], [3.061, 1.396, 18.749], [4.128, 6.256, 23.766], [3.445, 2.068, 15.808], [9.376, 8.658, 21.757], [5.879, 0.682, 21.949], [4.499, 1.335, 17.383], [5.054, 4.822, 15.325], [5.876, 5.933, 21.95], [7.875, 6.846, 16.737], [7.627, 10.069, 22.243], [8.759, 1.322, 15.085], [2.379, 7.403, 23.337], [5.765, 3.639, 19.406], [0.698, 4.664, 20.105], [8.734, 10.364, 13.643], [9.376, 0.682, 21.954], [1.777, 9.563, 17.585], [5.878, 2.154, 23.337], [8.421, 2.296, 18.162], [9.377, 2.154, 23.339], [5.877, 7.404, 23.339], [7.626, 6.257, 23.763], [4.118, 9.75, 20.124], [3.411, 4.153, 16.387], [7.606, 4.568, 20.088], [0.628, 1.006, 23.764], [2.378, 2.155, 23.337], [5.439, 9.925, 17.596], [0.576, 9.788, 20.112], [2.32, 9.102, 19.478], [7.626, 4.819, 22.238], [0.479, 2.123, 19.632], [0.628, 4.819, 22.238], [2.009, 4.11, 17.941], [9.81, 7.196, 19.1], [1.861, 3.933, 14.864], [9.306, 9.089, 19.47], [2.38, 5.933, 21.947], [0.927, 5.868, 18.406], [4.123, 8.697, 23.709], [9.376, 3.408, 21.755], [5.992, 10.027, 19.518], [10.106, 3.262, 16.223], [5.39, 8.3, 12.073], [0.686, 1.866, 12.856], [6.531, 5.758, 15.81], [7.288, 6.207, 14.274], [9.659, 3.008, 12.647], [8.063, 2.391, 16.39], [9.827, 9.438, 12.255], [9.082, 6.622, 13.502], [7.602, 4.045, 15.876], [10.71, 4.632, 15.271], [1.94, 1.914, 14.546], [0.537, 6.264, 13.889], [5.428, 7.279, 16.093], [4.694, 3.33, 17.672], [6.359, 5.189, 17.937], [1.65, 8.431, 15.344], [10.995, 9.574, 16.191], [2.142, 7.227, 19.138], [6.462, 1.666, 16.379], [6.679, 8.499, 16.984], [7.249, 8.218, 18.915], [10.656, 5.994, 16.433], [9.673, 9.647, 17.556]]}, "run_times": ["melt and quench of 2 cells with the learned potential PET-MAD, 64 runs (168 atoms): 2,163 to 6,279 s each on 4 vCPUs (AMD EPYC, Intel Xeon).", "r²SCAN relaxation, 128 runs (168 atoms): 108 to 1,215 s each on 16 vCPUs (AMD EPYC, Intel Xeon).", "HSE06 single point, 4 runs (168 atoms): 489 to 774 s each on 16 vCPUs (AMD EPYC)."]}